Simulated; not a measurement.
{"formula": "Si2ON2", "space_group": "Cmc2_1", "property": "a dopant's or impurity's charge states, levels and formation energy", "of": {"defect": "interstitial F"}, "series": ["Guests between the atoms in Si2ON2 (Cmc2_1)", "F between the atoms in different crystals"], "results": {"r²SCAN": {"method": {"name": "r²SCAN supercell at one k-point, searched from several starting structures in PBEsol, corrected for its size, and set against HSE06's band edges, with the energies of the states that are stable or nearly so from a larger supercell of 160 atoms", "program": "VASP 6.6.1 for the supercells and the alignment of the band edges, and our DFT code for the host's permittivities, gap in HSE06 and competing phases, with our own scripts for the search, the relaxations and the size correction", "known_error": "As it's run here, against 10 measured levels of interstitials (all in Si or Ge), this method was 0.08 eV off on average, or 7% of the gap (18% at worst), where guessing mid-gap is 27% off. Any that it didn't find in the gap (2) count as at its edge. That passed our mark. The tests of the method as it's run here weren't blind: the calculation, and our rules for which values count, were refined after results on those cases had been seen, though nothing was fitted to them. Formation energies were checked only for 8 interstitial 3d metals in Si, and were 0.43 eV (16%) from measured ones on average, and mostly too low.", "formation_energies": "They are VASP's, all shifted by under 0.01 eV, which is our DFT code's difference from it on single points at a charge of −1, each with its own elements. That is because VASP's PAW files here are lighter."}, "values": {"host_band_gap_in_HSE06_eV": 6.62, "stable_charges": [1, 0, -1], "transition_levels": [{"charges": "+1/0", "above_valence_band_eV": 0.87, "below_conduction_band_eV": 5.75}, {"charges": "0/-1", "above_valence_band_eV": 1.27, "below_conduction_band_eV": 5.35}], "formation_energy_with_fermi_level_at_valence_band_top_eV": {"+1": 3.02, "0": 3.88, "-1": 5.15}, "formation_energy_with_fermi_level_in_mid_gap_eV": 1.84, "growth_for_these_energies": {"favours_the_defect": "most", "chemical_potentials_from_elements_at_0_K_eV": {"F": -3.84}, "in_equilibrium_with": ["N₂ gas at 1000 K and 1 bar", "solid SiNF from our own calculations", "solid SiOF₂ from our own calculations"]}, "unpaired_electrons": {"+1": 0, "0": 1, "-1": 0}, "capture_of_a_carrier": {"charge_before": 0, "captures": "electron", "zero_phonon_line_eV": 5.35, "relaxation_energy_eV": 2.14, "mean_phonon_energy_meV": null, "huang_rhys_factor": null, "classical_barrier_to_nonradiative_capture_eV": null, "emission_peak_if_radiative_eV": 3.21, "emission_width_at_300_K_eV": 0.97}}, "bader_charges": {"method": "Bader's partition of r²SCAN's density in our DFT code, on VASP's structures and spins, in units of e. They are usually much smaller than formal charges.", "by_the_cell's_charge": {"+1": {"guest": -0.35, "nearest_neighbours": [{"element": "N", "count": 1, "mean_charge": -1.36, "in_the_perfect_crystal": -2.41}]}, "0": {"guest": -0.57, "nearest_neighbours": [{"element": "Si", "count": 1, "mean_charge": 3.26, "in_the_perfect_crystal": 3.26}, {"element": "N", "count": 1, "mean_charge": -1.96, "in_the_perfect_crystal": -2.41}]}, "−1": {"guest": -0.89, "nearest_neighbours": [{"element": "Si", "count": 1, "mean_charge": 3.28, "in_the_perfect_crystal": 3.26}]}}}, "second_code": {"method": "Our DFT code repeated the stable states in r²SCAN as single points on VASP's structures and spins, with its own PAW files and its own energies of the elements. It then searched each for a lower electronic state, with the spin free and the atoms held. The structures, the band edges, any change in a larger supercell and any hydrogen-like estimate are taken from the first calculation, so those aren't checked.", "levels_above_valence_band": {"(+1/0)": {"VASP_eV": 0.87, "dft_eV": 0.95, "difference_as_percent_of_the_gap": 1.3}, "(0/−1)": {"VASP_eV": 1.27, "dft_eV": 1.23, "difference_as_percent_of_the_gap": -0.6}}, "formation_energy_from_the_elements_in_mid_gap": {"VASP_eV": -1.99, "dft_eV": -2.0, "difference_as_percent": -0.2}, "search_by_charge": {"+1": "It found no state more than 0.05 eV lower.", "0": "It found no state more than 0.05 eV lower.", "−1": "It found no state more than 0.05 eV lower."}}, "g0w0": {"method": "Our DFT code ran G₀W₀ from r²SCAN, without spin–orbit coupling, on the host's own cell, with a k-mesh of 3×3×3, and on the defect's closed shells, with the supercell's 80 sites and one k-point. A closed shell's quasiparticle gives the level with the atoms held, and our own code corrects that for the cell's size, taking its charge as a point. VASP's energy of the relaxation that follows is added where an electron leaves, and subtracted where one arrives. A level that takes several electrons at once is the mean of its steps. These levels weren't converged in the cell's size or checked against measurements, and a d or f level can depend strongly on the functional from which G₀W₀ starts.", "host's_gap_eV": 7.62, "levels": {"(+1/0)": {"r²SCAN's_level_as_percent_of_HSE06's_gap": 13, "G₀W₀'s_level_above_its_valence_band_eV": 1.47, "as_percent_of_its_gap": 19, "steps": [{"from_charge": 1, "to_charge": 0, "G₀W₀'s_level_with_the_atoms_held_eV": 4.88, "r²SCAN's_relaxation_energy_eV": 3.43, "change_in_a_larger_supercell_eV": 0.02}]}, "(0/−1)": {"r²SCAN's_level_as_percent_of_HSE06's_gap": 19, "G₀W₀'s_level_above_its_valence_band_eV": 1.25, "as_percent_of_its_gap": 16, "steps": [{"from_charge": -1, "to_charge": 0, "G₀W₀'s_level_with_the_atoms_held_eV": 0.88, "r²SCAN's_relaxation_energy_eV": 0.36, "change_in_a_larger_supercell_eV": 0.01}]}}}}, "HSE06": {"method": {"name": "HSE06 supercell at one k-point, with the atoms relaxed from where r²SCAN left them after a search in PBEsol, and corrected for its size, with r²SCAN's changes of energy in a larger supercell of 160 atoms", "program": "Our DFT code, after the semilocal runs in VASP 6.6.1, with our own scripts for the search, the relaxations and the size correction", "known_error": "As it's run here, against 9 measured levels of interstitials (all in Si or Ge), this method was 0.13 eV off on average, or 12% of the gap (28% at worst), where guessing mid-gap is 26% off. Any that it didn't find in the gap (2) count as at its edge. That missed our pass mark, since it lacked over a fifth of the levels. It gave no value for 1 more. The tests of the method as it's run here weren't blind: the calculation, and our rules for which values count, were refined after results on those cases had been seen, though nothing was fitted to them."}, "values": {"host_band_gap_eV": 6.6, "stable_charges": [1, -1], "further_charges_may_be_stable": true, "transition_levels": [{"charges": "+1/-1", "above_valence_band_eV": 1.05, "below_conduction_band_eV": 5.54}]}}, "DD-RSH-CAM": {"method": {"name": "DD-RSH-CAM supercell at one k-point, with the atoms relaxed from where r²SCAN left them after a search in PBEsol, and corrected for its size, with r²SCAN's changes of energy in a larger supercell of 160 atoms", "program": "Our DFT code, after the semilocal runs in VASP 6.6.1, with our own scripts for the search, the relaxations and the size correction", "known_error": "As it's run here, against 9 measured levels of interstitials (all in Si or Ge), this method was 0.23 eV off on average, or 20% of the gap (54% at worst), and mostly too high, where guessing mid-gap is 26% off. Any that it didn't find in the gap (2) count as at its edge. That missed our pass mark, since it lacked over a fifth of the levels. It gave no value for 1 more. The tests of the method as it's run here weren't blind: the calculation, and our rules for which values count, were refined after results on those cases had been seen, though nothing was fitted to them."}, "values": {"host_band_gap_eV": 8.13, "stable_charges": [1, -1], "further_charges_may_be_stable": true, "transition_levels": [{"charges": "+1/-1", "above_valence_band_eV": 2.02, "below_conduction_band_eV": 6.11}]}}}, "agreement": "The functionals r²SCAN, HSE06 and DD-RSH-CAM agree that this defect can turn positive (a donor level) or negative (an acceptor level), but not on its charges: in r²SCAN it is stable at a charge of +1, 0 and −1; in HSE06 and DD-RSH-CAM at +1 and −1. A level counts here however deep it is, and needn't dope the crystal. Further charges may be stable in HSE06 and DD-RSH-CAM. The one level that can be compared is (+1/−1): HSE06 and DD-RSH-CAM put it 16% and 25% of the way up their gaps, and differ by 9% of the gap. These results aren't independent: the hybrids start from r²SCAN's structures and spins, or from each other's, and try no other charge, and r²SCAN takes HSE06's band edges.", "formation_energy_from_the_elements_in_mid_gap": {"about": "The guest comes from its element at 0 K, and any atom that it replaces returns to its own, so no compound limits their chemical potentials. The Fermi level is in the middle of HSE06's gap, and each method has its own lowest charge there. The elements have r²SCAN's structures and magnetic orders in each method, but for weak moments and moves worth under 0.05 eV, and any change that r²SCAN found in a larger supercell is added in each. Unless it's noted otherwise, the r²SCAN and rev-vdW-DF2 values are VASP's, shifted by our DFT code's difference from it on single points in r²SCAN. The HSE06 value comes from the same code and supercells as its levels, with no dispersion forces. The rev-vdW-DF2 value comes from single points in VASP on r²SCAN's structures and spins, at each charge within 0.5 eV of the lowest in r²SCAN. HSE06's and rev-vdW-DF2's formation energies haven't been checked against measurements.", "r²SCAN": {"program": "VASP, shifted towards our DFT code", "charge": -1, "energy_eV": -2.0}, "HSE06": {"program": "our DFT code", "charge": -1, "energy_eV": -1.85, "by_charge_with_fermi_level_at_valence_band_top_eV": {"+1": -0.66, "−1": 1.45}}, "rev-vdW-DF2": {"program": "VASP, shifted towards our DFT code", "charge": -1, "energy_eV": -2.1}, "agreement": {"on_the_sign": "they agree", "spread_eV": 0.25, "spread_as_percent_of_the_mean_size": 13}}, "explaining_quantities": {"about": "These are for the first supercell, and the charges that came out stable, except those whose energy is only an estimate. Each functional relaxes from the last one's structure, and stops once it's predicted to gain under 8 meV more (16 in r²SCAN, after its first step), so distances may be a few hundredths of an Å off its own minimum, or still the last one's. One k-point can split bonds that should be equal, by as much as 6% for a soft centre in a narrow gap, and so a splitting of that size doesn't show a real distortion. A guest's move off its site may be false too. Orbitals are Kohn–Sham ones at the supercell's one k-point, which misses the band edges, and count from that functional's own valence-band top with no correction for the cell's charge, so they aren't transition levels. The nearest atoms needn't all be bonded.", "host_band_edges_on_r²SCAN's_structure_with_the_mean_potentials_aligned": {"r²SCAN": {"valence_band_top_eV": 0.0, "conduction_band_bottom_eV": 5.63}, "HSE06": {"valence_band_top_eV": -0.72, "conduction_band_bottom_eV": 5.9}}, "host_static_permittivity_in_r²SCAN_principal_values": [5.4, 6.1, 6.5], "r²SCAN": {"moments_and_shares": "within VASP's atomic spheres", "by_charge": {"+1": {"no_atom_moved_in_this_functional": true, "nearest_atoms_Å": {"N": [1.49], "Si": [2.44, 2.57], "O": [2.56]}, "largest_move_of_a_host_atom_Å": 0.16, "the_cell's_moment_μB": 0, "highest_filled_orbital": {"eV": -0.15, "percent_on_the_guest": 0}, "lowest_empty_orbital": {"eV": 2.68, "percent_on_the_guest": 44}}, "0": {"no_atom_moved_in_this_functional": true, "nearest_atoms_Å": {"N": [2.06, 2.67], "Si": [2.32], "O": [2.54]}, "largest_move_of_a_host_atom_Å": 0.23, "the_cell's_moment_μB": 1, "moment_on_the_guest_μB": 0.36, "highest_filled_orbital": {"eV": -0.07, "percent_on_the_guest": 3}, "lowest_empty_orbital": {"eV": 1.38, "percent_on_the_guest": 46}}, "-1": {"nearest_atoms_Å": {"Si": [1.76], "O": [2.24], "N": [2.48, 2.49]}, "largest_move_of_a_host_atom_Å": 0.63, "the_cell's_moment_μB": 0, "highest_filled_orbital": {"eV": 0.34, "percent_on_the_guest": 4}, "lowest_empty_orbital": {"eV": 6.18, "percent_on_the_guest": 0}}}}, "HSE06": {"moments_and_shares": "Hirshfeld's and Voronoi's, in our DFT code", "by_charge": {"+1": {"nearest_atoms_Å": {"N": [1.43], "Si": [2.42, 2.55], "O": [2.56]}, "largest_move_of_a_host_atom_Å": 0.19, "the_cell's_moment_μB": 0, "highest_filled_orbital": {"eV": -0.17, "percent_on_the_guest": 0}, "lowest_empty_orbital": {"eV": 4.84, "percent_on_the_guest": 31}}, "-1": {"nearest_atoms_Å": {"Si": [1.74], "O": [2.26], "N": [2.48, 2.49]}, "largest_move_of_a_host_atom_Å": 0.63, "the_cell's_moment_μB": 0, "highest_filled_orbital": {"eV": 0.26, "percent_on_the_guest": 1}, "lowest_empty_orbital": {"eV": 7.14, "percent_on_the_guest": 1}}}}, "DD-RSH-CAM": {"moments_and_shares": "Hirshfeld's and Voronoi's, in our DFT code", "by_charge": {"+1": {"nearest_atoms_Å": {"N": [1.41], "Si": [2.4, 2.53], "O": [2.53]}, "largest_move_of_a_host_atom_Å": 0.23, "the_cell's_moment_μB": 0, "highest_filled_orbital": {"eV": -0.2, "percent_on_the_guest": 0}, "lowest_empty_orbital": {"eV": 7.18, "percent_on_the_guest": 26}}, "-1": {"nearest_atoms_Å": {"Si": [1.69], "O": [2.22], "N": [2.44, 2.45]}, "largest_move_of_a_host_atom_Å": 0.57, "the_cell's_moment_μB": 0, "highest_filled_orbital": {"eV": 0.25, "percent_on_the_guest": 1}, "lowest_empty_orbital": {"eV": 8.71, "percent_on_the_guest": 1}}}}}, "structure": {"host": {"relaxed_in": "r²SCAN", "relaxed_by": "our DFT code", "cell": {"a": 8.885, "b": 5.501, "c": 4.856}, "sites": [["Si", "8b", 0.1768, 0.1507, 0], ["O", "4a", 0, 0.2111, 0.0515], ["N", "8b", 0.2182, 0.1241, 0.6551]], "starting_structure": "a measured one from the Crystallography Open Database"}, "defect_in_r²SCAN": {"supercell_vectors_Å": [[8.885, -5.501, 0.0], [-8.885, -5.501, 0.0], [0.0, -5.501, -9.712]], "the_16_nearest_atoms_from_the_guest_by_charge_Å": {"+1": [["N", -1.22, -0.69, 0.48], ["Si", -2.36, 0.56, -0.3], ["O", 0.63, -0.32, 2.46], ["Si", -0.92, -2.38, -0.3], ["Si", -0.94, -0.61, 2.32], ["O", 0.61, -0.3, -2.51], ["O", 0.63, -2.61, 0.03], ["N", 2.6, -0.82, 0.54], ["N", -1.9, 0.62, -1.93], ["N", -1.94, 2.0, 0.5], ["Si", -0.96, -0.61, -2.7], ["O", 0.57, 2.89, 0.01], ["N", -1.34, -2.12, -1.92], ["Si", 2.21, -0.66, 2.2], ["Si", 2.22, -2.31, -0.23], ["Si", -0.98, 3.24, -0.25]], "0": [["N", -1.56, -1.08, 0.81], ["Si", -2.3, 0.27, -0.05], ["O", 0.55, -0.5, -2.43], ["N", -2.0, 0.38, -1.73], ["N", -1.97, 1.77, 0.73], ["Si", -1.02, -2.55, -0.03], ["O", 0.54, -0.58, 2.65], ["O", 0.55, 2.74, 0.23], ["Si", -1.03, -0.83, -2.47], ["Si", -1.04, -0.87, 2.47], ["N", 2.54, -1.03, 0.75], ["O", 0.54, -2.81, 0.27], ["Si", -1.03, 3.0, -0.02], ["N", -1.38, -2.35, -1.69], ["Si", 2.12, -2.51, -0.02], ["Si", 2.12, -0.87, 2.4]], "-1": [["Si", -0.91, 1.37, 0.62], ["O", 0.54, 1.73, 1.31], ["N", -1.48, 1.71, -1.03], ["N", -2.01, 0.29, 1.45], ["N", -2.12, -1.08, -1.04], ["O", 0.41, -2.06, -1.56], ["Si", -2.37, -1.18, 0.66], ["Si", 2.06, 1.65, 0.76], ["Si", -2.41, 0.46, -1.76], ["N", 2.35, 1.75, -0.94], ["Si", -1.17, -2.31, -1.77], ["N", 2.89, -1.02, -0.98], ["N", -1.5, -2.47, 1.42], ["N", 2.92, 0.34, 1.46], ["Si", 2.0, -2.27, -1.74], ["Si", 3.27, -1.16, 0.69]]}}}, "notes": {"on all the methods": ["Charges from +1 to −1 were calculated, in a supercell of 80 atoms whose images lie 10.4 Å apart. There, at one mean-value k-point, away from Γ, VASP relaxed 61 defect structures with PBEsol, and then, with r²SCAN, the best at each charge that the defect held. A relaxation stops, often at its first step in the second functional, once it is predicted to gain under 4 meV more in the first or 8 meV in the second (16 after its first step), and that gain is counted. One that runs out of steps may have up to 50 meV left. The size correction (after Kumagai and Oba) uses a static permittivity of 5.4 to 6.5 by axis. Of the structures in PBEsol, 36 began from random places, at charges of +1, 0 and −1. Where PBEsol left other forms near the best there, the lowest few were relaxed in r²SCAN too. Last, five in PBEsol began from the best structure of a nearby charge. That stage found no clearly lower state that is counted.", "Only its likeliest places and some random ones were calculated, so a lower one may have been missed.", "A guest that takes a host atom's site, and leaves that atom between the others, can count as this defect too, but the search often misses such forms. The values aren't compared with those of the two as separate defects, which may cost less.", "Only the nearest neighbours are listed, so longer bonds may be left out.", "Every value leaves out spin–orbit coupling, which in r²SCAN hardly changes the host's gap.", "The host was relaxed with its symmetry kept. On a coarser k-mesh that both codes took, VASP's gap with the supercell's PAW files differs from our DFT code's in HSE06 by +0.005 eV (+0.1%), and in DD-RSH-CAM by +0.015 eV (+0.2%).", "DD-RSH-CAM's share of exact exchange comes from the electronic permittivity in r²SCAN, and wasn't made self-consistent. Fitted to the screening in the random-phase approximation on r²SCAN's bands, its inverse range is 1.41 Å⁻¹.", "The search can still miss a lower structure. In 91 settled defects of a random sample, twelve further random starting structures at each charge that they held lowered the least energy at some Fermi level by over 0.1 eV in 11, in r²SCAN's first supercell. The median of those falls was 0.4 eV (17% of the gap), and the largest 1.9 eV. Counting unstable charges too, 27 of 424 states fell by over 0.1 eV. This record's values include no such further random structures.", "To scale any error here, 0.1 eV is 1.5% of this crystal's gap in HSE06. The tests and other runs of ours that the methods' notes cite mostly used earlier builds of the programs."], "on r²SCAN": ["Aligned by the mean electrostatic potential, HSE06's valence-band top lies 0.72 eV below r²SCAN's, and its conduction-band bottom 0.27 eV above r²SCAN's, whose gap is 5.63 eV with the supercell's settings. Unless it is said below, a deep level stays put while those edges move, so its depth changes by that edge's shift.", "With r²SCAN, VASP also relaxed the states that are stable or nearly so in a larger supercell, of 160 atoms whose images lie 13.2 Å apart, and corrected them likewise. That changed their energies by −0.03 eV at +1, −0.01 eV at 0 and +0.01 eV at −1. The results include those changes, while the structures and the relaxation that follows a capture are the first cell's. Any other charge takes the change of the nearest one that was repeated. Counting from the valence-band top, the first cell alone gave (+1/0) at 0.85 eV; (0/−1) at 1.26 eV.", "At a charge of −1, it has 1 Si at 1.76 Å. At a charge of 0, with one unpaired electron and 91% of the atoms' spin on one N and one F, it has 1 N at 2.06 Å and 1 Si at 2.32 Å. At a charge of +1, it has 1 N at 1.49 Å.", "From its element at 0 K, whatever else that would form, it costs 3.84 eV less.", "At a charge of 0 the defect can capture an electron from the conduction-band bottom, which frees 5.35 eV. The atoms then rearrange, by 7.8 amu^½ Å in mass-weighted distance, and give 2.14 eV to phonons, so the emission peaks at 3.21 eV. Of that relaxation, 0.34 eV is the correction for the cell's size, mostly for the ions' polarisation beyond it. The motion and its forces are only those within the cell. An atom moves by 1.5 Å or more, even to the nearest copy of the final structure. Any error in HSE06's gap passes into these energies. One pair of parabolas doesn't describe so long a move, so the phonons' energy, the Huang–Rhys factor and the barrier can't be trusted. The electron is taken from its band's edge, though by this method it first traps itself in this crystal, by perhaps 0.17 eV, which would lower the zero-phonon line by as much. In our tests of an earlier version of this method in GaN, emission peaks were 0.15 to 0.9 eV too low, or 4 to 26% of its gap.", "F₂, N₂ and O₂ are taken as no richer than at 1000 K and 1 bar, and all else is at 0 K. With the Fermi level less than 1.46 eV below the conduction-band bottom its energy is below zero, so it would form until it had pushed the Fermi level back.", "HSE06 often makes so wide a gap too narrow, by a few tenths of an eV or, in the widest, by over 2 eV, so levels may lie further from one edge or both than is given, and one just inside the true gap may be missed. The edges' error also passes into the formation energies of charged states, and of those with a shallow or localised carrier.", "The chemical potentials rest on energies at 0 K in r²SCAN, by our DFT code, of the elements, the host and any competing phases, each relaxed within its symmetry and searched for lower magnetic states in small cells. Those phases were picked from lists of known and predicted crystals by earlier calculations and learned potentials' estimates, so one may have been missed. Unmeasured cells that seem to be only the host with a little of the guest weren't counted.", "The potentials depend on a compound of which our lists have no measured structure. If it isn't really so stable, the defect would usually cost less."], "on HSE06": ["Our DFT code then relaxed the perfect cell and three of the defect's structures in HSE06, on the same lattice. The perfect cell's atoms hardly moved. The valence-band top and the gap of 6.60 eV are HSE06's by our DFT code for the crystal's own cell, whose atoms were relaxed likewise, but on a k-mesh and with its symmetry kept. That narrowed the gap by 0.02 eV.", "At each structure's end our DFT code searched for a lower electronic state, with the net spin free. The atoms were held in that search, so it can miss a state that is lower only once they have moved. For the states that count it found none more than 0.03 eV lower.", "With r²SCAN, VASP also relaxed the states that are stable or nearly so in a larger supercell, of 160 atoms whose images lie 13.2 Å apart, and corrected them likewise. That changed their energies by −0.03 eV at +1, −0.01 eV at 0 and +0.01 eV at −1. HSE06 wasn't run in that cell, and its energies at those charges are given the same changes. Any other charge takes the change of the nearest one that was repeated.", "As the Fermi level rises through the gap, the defect's charge goes from +1 to −1. (+1/−1) lies 1.05 eV above the valence-band top and 5.54 eV below the conduction-band bottom. It takes more than one electron at once, but there the charge 0 lies 0.04 eV higher, so near that a negative U isn't shown.", "Counting from the valence-band top, the study from r²SCAN's energies, in HSE06's gap of 6.62 eV on r²SCAN's structure, has (+1/0) at 0.87 eV; (0/−1) at 1.27 eV.", "At a charge of −1, it has 1 Si at 1.74 Å. At a charge of +1, it has 1 N at 1.43 Å.", "The defect's own relaxation in HSE06 gained 0.05 eV at +1, 0.02 eV at 0 and 0.02 eV at −1.", "The following capture's numbers are only for information, and aren't settled, since one of its two states isn't counted as stable. At a charge of 0 the defect can capture an electron from the conduction-band bottom, which frees 5.58 eV. The atoms then rearrange, by 7.8 amu^½ Å in mass-weighted distance, and give 2.51 eV to phonons, so the emission peaks at 3.07 eV. Of that relaxation, 0.35 eV is the correction for the cell's size, mostly for the ions' polarisation beyond it. The motion and its forces are only those within the cell. An atom moves by 1.5 Å or more, even to the nearest copy of the final structure. By the forces that set off that motion, the phonons' mean energy is 72 meV, and so the Huang–Rhys factor is 35. That makes the band 1.00 eV wide at half its height in the cold, and 1.06 eV at 300 K. The two states' parabolas cross 0.94 eV up, which is the classical barrier to capture without light. Any error in HSE06's gap passes into these energies. This capture is at the level (0/−1), 1.02 eV above the valence-band top and 5.58 eV below the conduction-band bottom. That isn't among the levels above, since the state at a charge of 0 misses being stable by 0.04 eV where it comes nearest. In that state, with one unpaired electron and 87% of the atoms' spin on one N and one F, it has 1 N at 2.02 Å and 1 Si at 2.31 Å.", "HSE06 often makes so wide a gap too narrow, by a few tenths of an eV or, in the widest, by over 2 eV, so levels may lie further from one edge or both than is given, and one just inside the true gap may be missed."], "on DD-RSH-CAM": ["Our DFT code then relaxed the perfect cell and three of the defect's structures in DD-RSH-CAM, on the same lattice. The perfect cell's atoms moved by up to 0.09 Å, which gained 0.27 eV, and the defect's structures were given the same moves beforehand. The valence-band top and the gap of 8.13 eV are DD-RSH-CAM's by our DFT code for the crystal's own cell, whose atoms were relaxed likewise, but on a k-mesh and with its symmetry kept. That narrowed the gap by 0.09 eV. DD-RSH-CAM's share of exact exchange falls from 100% at short range to 31% at long range, which is the inverse of the crystal's electronic permittivity, and is half way between at 0.3 Å.", "At each structure's end our DFT code searched for a lower electronic state, with the net spin free. The atoms were held in that search, so it can miss a state that is lower only once they have moved. For the states that count it found none more than 0.03 eV lower.", "With r²SCAN, VASP also relaxed the states that are stable or nearly so in a larger supercell, of 160 atoms whose images lie 13.2 Å apart, and corrected them likewise. That changed their energies by −0.03 eV at +1, −0.01 eV at 0 and +0.01 eV at −1. DD-RSH-CAM wasn't run in that cell, and its energies at those charges are given the same changes. Any other charge takes the change of the nearest one that was repeated.", "As the Fermi level rises through the gap, the defect's charge goes from +1 to −1. (+1/−1) lies 2.02 eV above the valence-band top and 6.11 eV below the conduction-band bottom. It takes more than one electron at once, but there the charge 0 lies 0.06 eV higher, so near that a negative U isn't shown.", "Counting from the valence-band top, the study from r²SCAN's energies, in HSE06's gap of 6.6 eV, has (+1/0) at 0.87 eV; (0/−1) at 1.27 eV. That puts (+1/0) 5.75 eV and (0/−1) 5.35 eV below HSE06's conduction-band bottom.", "At a charge of −1, it has 1 Si at 1.69 Å. At a charge of +1, it has 1 N at 1.41 Å.", "The defect's own relaxation in DD-RSH-CAM gained 0.23 eV at +1, 0.10 eV at 0 and 0.09 eV at −1.", "The following capture's numbers are only for information, and aren't settled, since one of its two states isn't counted as stable. At a charge of 0 the defect can capture an electron from the conduction-band bottom, which frees 6.17 eV. The atoms then rearrange, by 7.9 amu^½ Å in mass-weighted distance, and give 2.73 eV to phonons, so the emission peaks at 3.43 eV. Of that relaxation, 0.35 eV is the correction for the cell's size, mostly for the ions' polarisation beyond it. The motion and its forces are only those within the cell. An atom moves by 1.5 Å or more, even to the nearest copy of the final structure. By the forces that set off that motion, the phonons' mean energy is 73 meV, and so the Huang–Rhys factor is 38. That makes the band 1.05 eV wide at half its height in the cold, and 1.11 eV at 300 K. The two states' parabolas cross 1.1 eV up, which is the classical barrier to capture without light. Any error in DD-RSH-CAM's gap passes into these energies. This capture is at the level (0/−1), 1.96 eV above the valence-band top and 6.17 eV below the conduction-band bottom. That isn't among the levels above, since the state at a charge of 0 misses being stable by 0.06 eV where it comes nearest. In that state, with one unpaired electron and 91% of the atoms' spin on one F and one N, it has 1 N at 1.98 Å and 1 Si at 2.33 Å.", "In our tests on oxides of Zn, Cd or main-group metals, DD-RSH-CAM's gap was usually wider than the measured one, in nine of them by 0.7 eV on average. So this gap may be too wide, and levels may lie nearer one edge or both than is given."]}, "run_times": ["HSE06 single point, with a search for lower states, in our DFT code (80 atoms): 199 s on 8 vCPUs (AMD EPYC).", "HSE06 relaxation, with a search for lower states, in our DFT code, 4 runs (80 to 81 atoms): 94 to 399 s each on 8 vCPUs (AMD EPYC, Intel Xeon).", "HSE06 band edges of the host in our DFT code (10 atoms): 11 s on 16 vCPUs (AMD EPYC).", "HSE06 relaxation of the host's own cell in our DFT code (10 atoms): 100 s on 8 vCPUs (Intel Xeon).", "HSE06 band edges of the host in our DFT code (10 atoms): 27 s on 8 vCPUs (Intel Xeon).", "DD-RSH-CAM single point, with a search for lower states, in our DFT code (80 atoms): 254 s on 8 vCPUs (AMD EPYC).", "DD-RSH-CAM relaxation, with a search for lower states, in our DFT code, 4 runs (80 to 81 atoms): 207 to 1,409 s each on 8 vCPUs (AMD EPYC, Intel Xeon).", "DD-RSH-CAM band edges of the host in our DFT code (10 atoms): 16 s on 16 vCPUs (AMD EPYC).", "DD-RSH-CAM relaxation of the host's own cell in our DFT code (10 atoms): 52 s on 8 vCPUs (AMD EPYC).", "DD-RSH-CAM band edges of the host in our DFT code (10 atoms): 79 s on 8 vCPUs (Intel Xeon).", "HSE06 single point, with a search for lower states, in our DFT code (81 atoms): 9 s on one H200.", "DD-RSH-CAM single point, with a search for lower states, in our DFT code (81 atoms): 10 s on one H200.", "HSE06 single point of a reference in our DFT code (2 atoms): 5 s on 8 vCPUs (AMD EPYC).", "r²SCAN single point, with a search for lower states, in our DFT code, 4 runs (80 to 81 atoms): 34 to 77 s each on 8 vCPUs (AMD EPYC, Intel Xeon).", "r²SCAN single point of a reference in our DFT code (2 atoms): 5 s on 8 vCPUs (AMD EPYC).", "G₀W₀ of the host in our DFT code (10 atoms): 15 s on 16 vCPUs (AMD EPYC).", "G₀W₀ of a doped supercell in our DFT code, 2 runs (81 atoms): 44 to 68 s each on 16 vCPUs (AMD EPYC, Intel Xeon)."]}